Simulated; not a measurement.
{"formula": "K3PaU2O9", "space_group": "P-3m1", "property": "altermagnetism and spin splitting", "method": {"name": "r²SCAN", "program": "dft", "known_error": "Its classing of a given order agreed with a second analysis for all 137 antiferromagnets in our tests, so it is as sure as the calculated order and structure."}, "notes": ["In the calculated order, spins are opposed in all of the U–U pairs at 4.31 Å and in none at 6.11 Å. The real crystal's pattern can be another.", "The values leave out spin–orbit coupling.", "The remaining notes are on the crystal's structure and ground state.", "Few compounds of Pa have been made, so a missing competing phase is likelier than usual.", "A partly filled 5f shell has several states in r²SCAN, and a calculation can end in one that is up to 0.1 eV per atom above the lowest, with another gap and another ranking of the magnetic orders.", "The moments on uranium are the spins alone, without the orbital moment, which opposes the spin and is usually as large or larger. The real moments on uranium, and their order, may be quite different, or they may vanish.", "r²SCAN puts the filled 5f levels of uranium too high and the empty ones too low, so the real gap may be much wider than r²SCAN's, as it was by 1.5 to 2 eV in our tests of three dioxides.", "With spin–orbit coupling a gap in r²SCAN is usually too narrow, so it needn't be nearer the real one than the gap without.", "r²SCAN can choose the wrong magnetic order, or give one to a crystal that really has none."], "values": {"is_altermagnet": false, "largest_spin_moment_within_a_sphere_μB": 0.91}, "structure": {"cell": {"a": 6.111, "c": 7.485}, "sites": [["K", "1a", 0, 0, 0], ["K", "2d", "1/3", "2/3", 0.3314], ["Pa", "1b", 0, 0, 0.5], ["U", "2d", "1/3", "2/3", 0.8346], ["O", "3e", 0.5, 0, 0], ["O", "6i", 0.1676, 0.8324, 0.6681]], "relaxed_in": "r²SCAN", "starting_structure": "a calculated one from the Alexandria database"}, "ground_state": {"method": "r²SCAN", "program": "dft", "energy_above_hull_meV_per_atom": 0, "magnetic_order": "antiferromagnetic"}, "notes_on_the_results": {"notes": ["It isn't an altermagnet, since an inversion takes one spin's atoms to the other's, which makes the two spins' bands the same at every k-point. None of the orders that were searched is one."]}}